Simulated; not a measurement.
{"formula": "Ta2Co3Ni2", "space_group": "C2/m", "property": "magnetocrystalline anisotropy and orbital moments", "method": {"name": "r²SCAN with spin–orbit coupling, in the projected form, by second variation, summed by tetrahedra, without the spins' canting", "program": "dft", "known_error": "On 20 ferromagnetic metals in our tests, given their measured structures and orders, it had the measured easy direction for 16 and the anisotropy constant within a factor of two for 10, but another order can reverse its sign. r²SCAN has no unique form for spins that can tilt. On 60 random magnets with small cells, in the DFT code but with smearing, older PAW data and coarser k-meshes, the spin–orbit part in its multicollinear form, which we trust less, differed from the projected form's by a median of 21%, and had the other sign for 6."}, "notes": ["The anisotropy field is 2K/M, the magnetic hardness is √(K/μ₀M²), and the bound on the energy product is for a coercivity as large as that field.", "With so heavy an element, second variation can be a third off a self-consistent result.", "The anisotropy is for 0 K, and includes the dipolar energy. We haven't tested the orbital moments against measurements.", "An element's sites are numbered as they come in the structure.", "The remaining notes are on the crystal's structure and ground state.", "r²SCAN puts the magnetic metals Cr, Fe and Co too low in energy beside many of their compounds, so one that has been made can seem unstable, most of all where that element is among its competing phases.", "r²SCAN can give a metal moments that are too large, or that the real one lacks, and can choose the wrong order."], "structure": {"cell": {"a": 8.221, "b": 3.582, "c": 6.001, "beta": 99.15}, "sites": [["Ta", "4i", 0.4155, 0, 0.2708], ["Co", "2a", 0, 0, 0], ["Co", "4i", 0.2959, 0, 0.8574], ["Ni", "4i", 0.1422, 0, 0.4318]], "relaxed_in": "r²SCAN", "starting_structure": "a calculated one from the Alexandria database"}, "values": {"anisotropy_constant_MJ_per_m3": 0.38, "anisotropy_energy_meV_per_magnetic_atom": 0.068, "easy_axis": "b", "hard_axis": "[1 0 −0.82]", "direction_is_clear_of_the_k_point_error": true, "anisotropy_field_T": 2.4, "magnetic_hardness_parameter": 1.71, "bound_on_the_energy_product_kJ_per_m3": 32, "spin_magnetisation_T": 0.4, "orbital_moments_μB": {"spins along b": {"Ta": 0.0, "Co1": 0.072, "Co2": 0.05, "Ni": 0.002}, "spins along [102]": {"Ta": 0.005, "Co1": 0.078, "Co2": 0.041, "Ni": -0.006}}}, "ground_state": {"method": "r²SCAN", "program": "dft", "energy_above_hull_meV_per_atom": 75, "magnetic_order": "ferromagnetic"}, "notes_on_the_results": {"notes": ["Spin–orbit coupling is added to the collinear state by second variation. In r²SCAN the spin moments within atomic spheres are Ta −0.17, Co1 1.54, Co2 1.10, Ni 0.04 μB.", "The easiest direction is b. Spins along [102] cost 0.068 meV per magnetic atom more, and along [1 0 −0.82], the hardest, 0.315. The barrier between the first two is K = 0.377 MJ/m³, to within about 0.008 from the k-points and how they are summed.", "In meV per magnetic atom, the energy along [102] less that along b is made of +0.060 from spin–orbit coupling in second variation with smearing, +0.000 from removing the smearing and +0.009 from the dipolar fields between the atoms (without a sample's shape). Half the change in each element's spin–orbit energy is Ta +0.071, Co −0.005, Ni +0.001. That splits what two elements cause together equally between them, and would add up to the first part if second order were exact.", "Orbital moments are means over a site's atoms, projected on orthogonalised (Löwdin) atomic orbitals, in second variation, and positive where parallel to the atom's spin.", "The dipolar part is summed over the spin density of the run without spin–orbit coupling. It leaves out each atom's field on itself, taking an atom to be all the points that lie nearest to it.", "In its projected form, r²SCAN sees the spin density only along the direction that is being tested, so a tilt of the spins away from that direction has no exchange field. Symmetry lets the spins cant when they lie along some of these directions. The projected form leaves out the energy of that canting, which can exceed the whole anisotropy, and reverse its sign.", "The finest k-mesh has 4,096 points. The directions' energies are summed on it by tetrahedra, which have no smearing but converge more slowly with the k-mesh. The density, the spin and orbital moments and the elements' shares have a Gaussian smearing of 0.1 eV. The PAW data and the cutoff, of 561 eV, are the defaults of the DFT code."]}, "run_times": {"this_property": ["r²SCAN single point (7 atoms, 512 k-points, spin-polarised): 55 s on 4 vCPUs (Intel Xeon).", "NumPy and SciPy, dipolar sum over the spin density: 4 s on 4 vCPUs (Intel Xeon).", "r²SCAN single point with force-theorem magnetic anisotropy, continued from the converged state, 2 runs (7 atoms, 512 k-points, spin-polarised): 2.0 min and 8.4 min (4,096-point k-mesh for the non-self-consistent bands) on 4 vCPUs (Intel Xeon).", "Together these used 46 vCPU-minutes."]}}